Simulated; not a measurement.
{"title": "A matched pair for the selective deposition of Mo: MoCl₅, with BuSH as the inhibitor, on oxidised Ru and on SiO₂", "precursor": "MoCl₅ [molybdenum pentachloride]", "inhibitor": "BuSH [butanethiol]", "co-reactant": "H₂ [hydrogen]", "series": ["Selective deposition: MoCl₅ [molybdenum pentachloride], after BuSH [butanethiol], on two surfaces. The first is each member in turn, and the second is amorphous SiO₂ with 4.1 OH per nm²", "Selective deposition: MoCl₅ [molybdenum pentachloride], after each inhibitor, on two surfaces. The first is a disordered RuO₂ layer on Ru(0001), with 3.8 OH per nm² (a model of ruthenium's native oxide), and the second is amorphous SiO₂ with 4.1 OH per nm²"], "method": "Plane-wave PAW DFT, on periodic slabs. Learned potentials quenched any glass and proposed the poses and paths, and r²SCAN+rVV10 refined the lowest, so it gives the structures, bond lengths and charges. The other functionals' energies are single points on those structures, with hybrids only where the slab has a gap. A lower pose or path may exist, and only a few sorts of first reaction were searched. On a layer those were up to three sorts at what is left of the surface, and one attack on the inhibitor.", "known_errors": "Such calculations failed our test of whether they predict a measured selectivity. A kinetic rule, which we fixed beforehand, turned their energies into a call of growth on one surface, on the other, or with no selectivity. It was right for 22 of 50 published cases (44%), where always saying “no selectivity” is right for 25. Of the 25 selective cases it got 6 and had 3 backwards, and it called 9 of the other 25 selective. Where all the functionals agreed it was right for 19 of 38. On 24 further cases it got 11, as does that same guess. This tests the slabs, the energies and that rule together, and says nothing of any one energy's accuracy. The simpler comparisons of rates that are given here weren't tested themselves, and neither they nor the methods' agreement should be read as a forecast of whether or where a film grows. Each surface is one small, ideal patch, which is taken to stay as it is. A rate is that of the most reactive site that was found, however scarce, so a face with few such sites can seem as reactive as one with many. Steps, grain boundaries, dirt, later reactions, the precursor's decomposition in the gas and the growth of nuclei are left out, so a ratio of first steps' rates isn't a film's selectivity. This method's transition states missed our check against measurements: r²SCAN+rVV10 put 18 of 19, mostly of small molecules on silicon and metals, lower against the gas than experiments do, and was off by 0.38 eV on average (76% of their mean size, or 3.7 decades in a rate at 250 °C), and rev-vdW-DF2 by 0.30 eV (59%). A second check judged r²SCAN+rVV10's mean errors by pass marks that we fixed beforehand. Its measurements are mostly of small molecules, and its desorptions mostly of weakly bound ones, near 200 K. The 55 free-energy barriers to desorption from metals were 22% off, mostly too high, which passes, but is no better than guessing one value for all (rev-vdW-DF2 was 30% off, mostly too low, and misses). Without Au and Ag r²SCAN+rVV10's error is 32%, which would miss. The 31 on bare oxides and graphite were 18% off, which passes (rev-vdW-DF2 was 29% off, and misses). The 20 prefactors of desorption were 1.5 decades off, mostly too high, which only just passes, but is no better than guessing one value for all. The 16 free-energy barriers to a first reaction on metals were 26% off, mostly too low, which misses (rev-vdW-DF2 was 26% off, mostly too low, and misses). The 14 free-energy barriers to a layer's decomposition on metals were 51% off, mostly too high, which misses, and is no better than guessing one value for all (rev-vdW-DF2 was 50% off, and misses). The worst was four times too high, in a perfect layer that left its fragments no free site, and 3 more layers gave no value. The 10 chances that a precursor reacts at a collision were 4.2 decades off, too high in 8, which misses, and is no better than guessing one value for all (rev-vdW-DF2 was 4.0 decades off, too high in 8, and misses). About half of those references are our estimates from the dose that saturates a face, whereas the calculation is for its best site. The 12 chances that H₂ or CH₄ reacts at a collision with a metal were 1.6 decades off, too high in 12, which passes (rev-vdW-DF2 was 1.0 decades off, too high in 10, and passes). The 43 full layers' densities were 27% off, which misses. On metals the outcome was right for 42 of 43 molecules that react on heating, and 18 of 27 that leave whole, which misses. Another 5 of its slowest cases hadn't ended. No rate was checked for a precursor of Mo, Ru or Hf, on a native oxide, or for any precursor on a layer. The SiO₂ slab isn't in its lowest form. The values here count from the slab as it was prepared, unless they say otherwise.", "definitions": "Energies are electronic ones, in eV, with no zero-point term. A binding energy, a top and a reaction energy count from the surface and the molecule apart, and are negative where they lie lower. A reaction's top is its highest saddle, or what stands in for one, and its products may lie higher still. Its barrier is that top above the whole molecule's bound state, as it's given. No barrier was searched between that state and the gas or a path's start, so the desorption barrier is taken as the binding's size. A reaction's values are those of the site where its path was followed, and its product may lie lower at another. A table of the fastest reaction's rates takes each method's own fastest at each temperature. But on a layer each reaction's way in from the gas was followed too, and gives the top where it's the harder step. A layer's loss counts from the intact layer, with any co-reactant apart. It's that of one of the better-held molecules, so a weaker one may go sooner, and the last ones later. A method that has no value for it is given r²SCAN+rVV10's in the fates. Those and the uptakes are a freshly dosed layer's, before any co-reactant. A star marks what is bound to the surface, and ·H a molecule or ligand that has taken up a hydrogen.", "rates": {"about": "Rates are by transition-state theory, from each named method's energies on r²SCAN+rVV10's structures, with a value for each temperature. The spread is the range of the methods' logarithms. rev-vdW-DF2 and optB88-vdW are close kin, so their agreement shows little. Gases are ideal, with their translation, rigid rotation, symmetry number and spin. Calculated vibrations are r²SCAN+rVV10's harmonic ones, of the whole molecule and of the surface's light atoms that it engages. A small imaginary one counts as real, and any under 50 cm⁻¹ is raised to that. Vibrations from the clean face are r²SCAN+rVV10's harmonic ones for the same sort of state without the inhibitor, so they leave out any entropy that crowding takes. Estimated vibrations come from a rule of ours, which turns a gas's rigid motions into soft vibrations and is fitted to calculated ones, so their prefactors are only typical ones. On 919 calculated states, most of them outside that fit, it misses the free energy's thermal part by 12% on average (about 13-fold in a rate at 280 °C), and by far more with bulky ligands, so it's shifted to match a like calculated state where there is one. Every site is taken to cover 0.2 nm², to match the calculated one, to ignore its neighbours and to trap each molecule that strikes it while it's empty. Desorption follows from that by detailed balance. “At once” marks a constant over kT/h, about 10¹³ s⁻¹, where this theory fails and no spread is given. A reaction's rate is how fast an unreacted site is converted for good, if that were its only reaction. A product can fall back until its by-product leaves, or until a further step uses it up, which is assumed to take a second. Only the time that a site spends unreacted is counted, so a rate can exceed that step's. A layer's group that leaves as a molecule counts as lost only once it's in the gas. The rate includes the wait for a molecule, so it can't exceed the collisions, and methods that all reach that limit may still differ on the barrier. Tunnelling, other conformers and a weakly bound molecule's free gliding are left out, so the spread isn't the whole error. These are single steps on an ideal face, and not rates of growth.", "celsius": [250, 400, 550], "pressures_Pa": {"precursor": 10, "inhibitor": 100, "co-reactant": 100}}, "surfaces": {"oxidised Ru": {"is": "a disordered RuO₂ layer on Ru(0001), with 3.8 OH per nm² (a model of ruthenium's native oxide)", "note": "This is one patch of 1.6 nm², whose sites differ from each other and from other patches', and it has many forms of much the same energy. Its thickness and oxygen content were set, and not calculated. In r²SCAN+rVV10 some of its Ru have weak moments, which weren't checked against a measurement.", "work_function_eV": {"r²SCAN+rVV10": 5.54}}, "SiO₂": {"is": "amorphous SiO₂ with 4.1 OH per nm²", "note": "This is one patch of 1.5 nm² of one glass, whose sites differ from each other and from other patches'. It has strained small rings, and hollows about 5 Å deep.", "slab's_band_edges_from_the_vacuum_eV": {"r²SCAN+rVV10": {"highest_filled": -8.15, "lowest_empty": -1.93}, "HSE06-D3(BJ)": {"highest_filled": -9.09, "lowest_empty": -1.75}}}}, "precursor_on_the_clean_surfaces": {"oxidised Ru": {"cell": "1.57 nm², 132 atoms before the gas, 1×1 k-points and 540 eV", "doubts": ["Some of these results are doubtful; see the notes after them."], "whole_molecule": {"held_by": "1 bond between its Mo and the face's O, 2 bonds between its Cl and the face's Ru and 1 hydrogen bond between its Cl and the face's H", "shortest_distances_Å": {"its Mo to the face's O": 1.87, "its Cl to the face's Ru": 2.32, "its Cl to the face's H": 2.2}, "its_most_stretched_bond": "Mo–Cl, by 16%", "bader_charge_of_the_bound_molecule_e": -0.17, "binding_energy_eV": {"r²SCAN+rVV10": -2.69, "rev-vdW-DF2": -2.16, "optB88-vdW": -2.38, "spread": "0.53 eV (20%)"}, "vibrations": "calculated", "desorption": {"log10_prefactor_per_second_at_400_C": 18.1, "log10_rate_constant_per_second": {"r²SCAN+rVV10": [-6.6, -1.1, 2.4], "rev-vdW-DF2": [-1.5, 2.9, 5.7], "optB88-vdW": [-3.6, 1.3]}}}, "fastest_reaction_by_r²SCAN+rVV10_at_400_C": {"equation": "MoCl₅ → MoCl₄* + Cl*", "doubts": ["Some of these results are doubtful; see the notes after them."], "sort": "scission of its Mo–Cl bond", "lengths_at_its_top_Å": {"Mo–Cl, parting": 3.28}, "bader_charge_of_the_gas's_atoms_at_its_end_e": -0.11, "reaction_energy_eV": {"r²SCAN+rVV10": -2.77, "rev-vdW-DF2": -2.17, "optB88-vdW": -2.41, "spread": "0.60 eV (22%)"}, "vibrations": "calculated", "log10_prefactor_per_second_at_400_C": 12.3, "notes_on_the_results": {"doubts": ["By r²SCAN+rVV10 at 400 °C its product mostly falls back, so its rate rests on the assumed further step, and would be higher if that is quicker.", "Another proposed path, which might be lower, came to nothing in DFT."]}}, "notes_on_the_results": {"doubts": ["The face has rearranged under the bound molecule, in that 1 of its Ru–O bonds parted. The binding includes that, and no barrier to it was searched for.", "In r²SCAN+rVV10 the sizes of the face's moments grow by 3 μB in all under the bound molecule, and the binding includes that change."]}}, "SiO₂": {"cell": "1.45 nm², 101 atoms before the gas, 1×1 k-points and 540 eV", "whole_molecule": {"held_by": "1 bond between its Mo and the face's O and 1 hydrogen bond between its Cl and the face's H", "shortest_distances_Å": {"its Mo to the face's O": 2.28, "its Cl to the face's H": 2.11}, "bader_charge_of_the_bound_molecule_e": -0.04, "binding_energy_eV": {"r²SCAN+rVV10": -1.08, "rev-vdW-DF2": -0.9, "optB88-vdW": -1.18, "HSE06-D3(BJ)": -1.15, "spread": "0.28 eV (26%)"}, "vibrations": "calculated", "desorption": {"log10_prefactor_per_second_at_400_C": 17.6, "log10_rate_constant_per_second": {"r²SCAN+rVV10": [8.3, 10.4, 11.7], "rev-vdW-DF2": [10.0, 11.7, 12.8], "optB88-vdW": [7.4, 9.7, 11.1], "HSE06-D3(BJ)": [7.6, 9.9, 11.3], "spread": [2.6, 2.0, 1.7]}}}, "fastest_reaction_by_r²SCAN+rVV10_at_400_C": {"equation": "O–H* + MoCl₅ → O–MoCl₄* + HCl", "doubts": ["Some of these results are doubtful; see the notes after them."], "sort": "exchange of its Cl with the face's O–H", "lengths_at_its_top_Å": {"O–H, parting": 1.83, "H–Cl, forming": 1.31, "Mo–O, forming": 1.96}, "reaction_energy_with_the_by_product_in_the_gas_eV": {"r²SCAN+rVV10": -0.2, "rev-vdW-DF2": -0.15, "optB88-vdW": -0.4, "HSE06-D3(BJ)": -0.35, "spread": "0.25 eV (125%)"}, "the_same_with_the_product_settled_to_a_lower_form_which_the_rates_do_not_use_eV": {"r²SCAN+rVV10": -0.67, "rev-vdW-DF2": -0.5, "optB88-vdW": -0.65, "HSE06-D3(BJ)": -0.72, "spread": "0.22 eV (33%)"}, "desorption_barrier_of_the_by_product_eV": {"r²SCAN+rVV10": 0.34, "rev-vdW-DF2": 0.31, "optB88-vdW": 0.4, "HSE06-D3(BJ)": 0.37, "spread": "0.09 eV (26%)"}, "vibrations": "calculated", "log10_prefactor_per_second_at_400_C": 13.3, "notes_on_the_results": {"doubts": ["Another proposed path, which might be lower, came to nothing in DFT."]}}, "other_reactions": [{"equation": "MoCl₅ → MoCl₄* + Cl*", "no_result": "DFT followed it, but its top, its product or its rate was unsound, so its values are left out. As calculated it wasn't clearly faster than those that are given, though it might be."}]}}, "inhibitor_on_the_clean_surfaces": {"oxidised Ru": {"cell": "1.57 nm², 132 atoms before the gas, 1×1 k-points and 540 eV", "whole_molecule": {"held_by": "1 bond between its S and the face's Ru, 1 hydrogen bond between its H and the face's O and 1 hydrogen bond between its S and the face's H", "shortest_distances_Å": {"its S to the face's Ru": 2.47, "its H to the face's O": 1.93, "its S to the face's H": 2.46}, "bader_charge_of_the_bound_molecule_e": 0.3, "binding_energy_eV": {"r²SCAN+rVV10": -1.75, "rev-vdW-DF2": -1.49, "optB88-vdW": -1.65, "spread": "0.26 eV (15%)"}, "vibrations": "calculated", "desorption": {"log10_prefactor_per_second_at_400_C": 18.5, "log10_rate_constant_per_second": {"r²SCAN+rVV10": [3.0, 6.4, 8.6], "rev-vdW-DF2": [5.5, 8.4, 10.3], "optB88-vdW": [3.9, 7.2, 9.2], "spread": [2.5, 2.0, 1.7]}}}, "fastest_reaction_by_r²SCAN+rVV10_at_400_C": {"equation": "OH* + BuSH → SBu* + H₂O", "sort": "condensation of its S–H with the face's O–H group", "lengths_at_its_top_Å": {"S–H, parting": 1.46, "H–O, forming": 1.47, "Ru–S, forming": 2.61}, "desorption_barrier_of_the_by_product_eV": {"r²SCAN+rVV10": 1.09, "rev-vdW-DF2": 1.03, "optB88-vdW": 1.05, "spread": "0.06 eV (6%)"}, "vibrations": "calculated", "log10_prefactor_per_second_at_400_C": 12.9}, "other_reactions": [{"equation": "BuSH → SBu* + H*, by S–H scission", "notes_on_the_results": {"doubts": ["At 400 °C its product mostly falls back."]}}]}, "SiO₂": {"cell": "1.45 nm², 101 atoms before the gas, 1×1 k-points and 540 eV", "whole_molecule": {"held_by": "2 hydrogen bonds between its S and the face's H", "shortest_distances_Å": {"its S to the face's H": 2.17}, "bader_charge_of_the_bound_molecule_e": 0.09, "binding_energy_eV": {"r²SCAN+rVV10": -0.94, "rev-vdW-DF2": -0.9, "optB88-vdW": -1.14, "HSE06-D3(BJ)": -1.03, "ωB97M-V": -0.94, "spread": "0.24 eV (26%)"}, "vibrations": "calculated", "desorption": {"log10_prefactor_per_second_at_400_C": 17.2, "log10_rate_constant_per_second": {"r²SCAN+rVV10": [9.5, 11.2, 12.3], "rev-vdW-DF2": [9.9, 11.6, 12.6], "optB88-vdW": [7.5, 9.7, 11.1], "HSE06-D3(BJ)": [8.6, 10.6, 11.8], "ωB97M-V": [9.5, 11.3, 12.3], "spread": [2.4, 1.9, 1.5]}}}, "fastest_reaction_by_r²SCAN+rVV10_at_400_C": {"equation": "OH* + BuSH → SBu* + H₂O", "sort": "condensation of its S–H with the face's O–H group", "lengths_at_its_top_Å": {"S–H, parting": 1.68, "Si–O, parting": 1.74, "H–O, forming": 1.16, "Si–S, forming": 2.47}, "desorption_barrier_of_the_by_product_eV": {"r²SCAN+rVV10": 0.2, "rev-vdW-DF2": 0.06, "optB88-vdW": 0.13, "HSE06-D3(BJ)": 0.06, "ωB97M-V": 0.17, "spread": "0.14 eV (70%)"}, "vibrations": "calculated", "log10_prefactor_per_second_at_400_C": 11.9}, "other_reactions": [{"equation": "BuSH → SBu* + H*, by S–H scission, opening one of the face's Si–O bonds", "notes_on_the_results": {"doubts": ["At 400 °C its product mostly falls back.", "A path with a saddle 0.12 eV lower was passed over, for its poorer product or its other stages."]}}]}}, "inhibitor_layers": {"oxidised Ru": {"form": "a layer of C₄H₉S from BuSH, held by S–Ru bonds, in place of some of the face's OH (BuSH + OH* → C₄H₉S* + H₂O)", "doubts": ["Some of these results are doubtful; see the notes after them."], "molecules_in_the_cell": 6, "molecules_per_nm2": 3.8, "height_Å": 4.7, "bonds_to_the_face": {"S–Ru": {"for_each_molecule": 2.0, "mean_Å": 2.36}}, "share_of_the_face_hidden_from_above": 0.94, "widest_opening_from_above_Å": 1.3, "widest_opening_with_one_missing_Å": 3.0, "energy_of_adding_the_first_eV": {"r²SCAN+rVV10": -1.6, "rev-vdW-DF2": -1.51, "optB88-vdW": -1.59, "spread": "0.09 eV (6%)"}, "loss_by_heat": {"equation": "C₄H₉S* → C₄H₈ + S* + H*", "doubts": ["Some of these results are doubtful; see the notes after them."], "reaction_energy_with_the_by_product_in_the_gas_eV": {"r²SCAN+rVV10": 1.65, "rev-vdW-DF2": 1.57, "optB88-vdW": 1.73, "spread": "0.16 eV (10%)"}, "vibrations": "calculated", "log10_rate_per_molecule_per_second": {"r²SCAN+rVV10": [-0.7, 2.4, 4.4], "rev-vdW-DF2": [-1.4, 1.9, 4.0], "optB88-vdW": [-1.1, 2.1, 4.2], "spread": [0.7, 0.5, 0.4]}, "notes_on_the_results": {"doubts": ["The layer is crowded, in that its weakest molecule gains 0.7 eV less than a lone one in r²SCAN+rVV10. Any one molecule's loss can relieve that, so a fast loss may only thin the layer."]}}, "loss_by_H₂": {"equation": "C₄H₉S* + H₂ → BuSH + H*", "doubts": ["Some of these results are doubtful; see the notes after them."], "reaction_energy_with_the_by_product_in_the_gas_eV": {"r²SCAN+rVV10": 1.58, "rev-vdW-DF2": 1.67, "optB88-vdW": 1.85, "spread": "0.27 eV (17%)"}, "the_same_with_the_product_settled_to_a_lower_form_which_the_rates_do_not_use_eV": {"r²SCAN+rVV10": 1.27, "rev-vdW-DF2": 1.28, "optB88-vdW": 1.49, "spread": "0.22 eV (17%)"}, "vibrations": "calculated", "notes_on_the_results": {"doubts": ["Bonds other than its own changed too, and the energies include that.", "The layer is crowded, in that its weakest molecule gains 0.7 eV less than a lone one in r²SCAN+rVV10. Any one molecule's loss can relieve that, so a fast loss may only thin the layer.", "This is of H₂'s binding. The single point of the bound molecule has a force of 0.12 eV/Å, where the run that made its structure had 0.01."]}}, "notes_on_the_results": {"doubts": ["Its first molecule's energy is -1.60 eV in r²SCAN+rVV10, where the separate calculation of its reactions on the clean face gave -1.05, at another site or in another pose or cell.", "The program warned of the cell with 4 molecules (changed order).", "The program warned of the cell with 5 molecules (changed order).", "The program warned of the cell with 6 molecules (changed order, unconfirmed state)."]}}, "SiO₂": {"form": "a layer of C₄H₉S from BuSH, held by S–Si bonds, in place of some of the face's OH (BuSH + OH* → C₄H₉S* + H₂O)", "molecules_in_the_cell": 5, "molecules_per_nm2": 3.4, "height_Å": 3.5, "bonds_to_the_face": {"S–Si": {"for_each_molecule": 1.0, "mean_Å": 2.11}}, "share_of_the_face_hidden_from_above": 0.94, "widest_opening_from_above_Å": 1.6, "widest_opening_with_one_missing_Å": 2.4, "face's_protons_left_in_the_cell": {"O–H": 1}, "energy_of_adding_the_first_eV": {"r²SCAN+rVV10": 0.24, "rev-vdW-DF2": 0.19, "optB88-vdW": 0.06, "HSE06-D3(BJ)": 0.06, "ωB97M-V": 0.2, "spread": "0.18 eV (75%)"}, "notes_on_the_results": {"doubts": ["By r²SCAN+rVV10 this form wouldn't be taken up in 100 s at 100 Pa and then stay for a second, between 100 and 300 °C, so the layer may not form.", "At 200 °C, with the inhibitor at 100 Pa and what it gives off at 0.1 Pa, this layer's free energy is about 1.7 eV a cell above that of the clean face, by r²SCAN+rVV10 and a lone molecule's thermal terms. So it would fill only with more of the inhibitor, or less of that gas."]}}}, "precursor_on_a_full_layer": {"oxidised Ru": {"note": "These take the layer as given, though r²SCAN+rVV10 doesn't show it to stay at 400 or 550 °C.", "cell": "1.57 nm², with 204 atoms in the slab and its layer, 1×1 k-points and a cutoff of 540 eV", "doubts": ["Some of these results are doubtful; see the notes after them."], "not_searched": ["The products of scission of its Mo–Cl bond didn't keep their bonds as DFT relaxed them."], "whole_molecule": {"held_by": "the charge that it has traded with the surface, with no bond or hydrogen bond, going by distances", "shortest_distances_Å": {"its Cl to an inhibitor's H": 2.63}, "height_of_its_Mo_above_the_undisturbed_layer's_highest_heavy_atom_Å": -0.7, "bader_charge_of_the_bound_molecule_e": -0.58, "binding_energy_eV": {"r²SCAN+rVV10": -1.31, "rev-vdW-DF2": -1.09, "optB88-vdW": -1.38, "spread": "0.29 eV (22%)"}, "vibrations": "estimated", "desorption": {"log10_prefactor_per_second_at_400_C": 16.8, "log10_rate_constant_per_second": {"r²SCAN+rVV10": [5.6, 8.2, 9.7], "rev-vdW-DF2": [7.7, 9.8, 11.1], "optB88-vdW": [7.6, 9.2]}}}, "fastest_reaction_by_r²SCAN+rVV10_at_400_C": {"equation": "[C₄H₉S]* + MoCl₅ → Cl* + [C₄H₉S]MoCl₄, where the inhibitor's group is in square brackets", "doubts": ["Some of these results are doubtful; see the notes after them."], "sort": "an attack at the S that anchors the inhibitor, with a ligand going to the face's Ru", "lengths_at_its_top_Å": {"Mo–Cl, parting": 2.4, "Mo–S, forming": 3.6}, "reaction_energy_with_the_by_product_in_the_gas_eV": {"r²SCAN+rVV10": 0.32, "rev-vdW-DF2": 0.29, "optB88-vdW": 0.47, "spread": "0.18 eV (56%)"}, "desorption_barrier_of_the_by_product_eV": {"r²SCAN+rVV10": 1.65, "rev-vdW-DF2": 1.44, "optB88-vdW": 1.97, "spread": "0.53 eV (32%)"}, "vibrations": "estimated", "log10_prefactor_per_second_at_400_C": 11.0, "notes_on_the_results": {"doubts": ["Its saddle wasn't followed down to the reactants and the products.", "Other bonds changed too, or an inhibitor was pushed up, and the energies include that."]}}, "notes_on_the_results": {"doubts": ["The bound precursor is partly or wholly an ion, with no bond to the face or the layer. Such ions repel, so this binding holds only for about one to a cell, and doesn't show that they would fill the sites. No hybrid checked that transfer of charge, which semilocal functionals tend to overstate."]}}, "SiO₂": "It wasn't calculated, since this layer isn't shown to stay at any of these temperatures, by any of the methods."}, "precursor_on_a_layer_with_one_molecule_missing": {"oxidised Ru": {"note": "These take the layer as given, though r²SCAN+rVV10 doesn't show it to stay at 400 or 550 °C.", "cell": "1.57 nm², with 192 atoms in the slab and its layer, 1×1 k-points and a cutoff of 540 eV", "doubts": ["Some of these results are doubtful; see the notes after them."], "whole_molecule": {"held_by": "the charge that it has traded with the surface, with no bond or hydrogen bond, going by distances", "shortest_distances_Å": {"its Cl to an inhibitor's S": 3.37}, "height_of_its_Mo_above_the_undisturbed_layer's_highest_heavy_atom_Å": 1.4, "bader_charge_of_the_bound_molecule_e": -0.49, "binding_energy_eV": {"r²SCAN+rVV10": -1.11, "rev-vdW-DF2": -1.0, "optB88-vdW": -1.23, "spread": "0.23 eV (21%)"}, "vibrations": "estimated", "desorption": {"log10_prefactor_per_second_at_400_C": 16.8, "log10_rate_constant_per_second": {"r²SCAN+rVV10": [7.5, 9.6, 10.9], "rev-vdW-DF2": [8.6, 10.5, 11.6], "optB88-vdW": [6.3, 8.7, 10.2], "spread": [2.3, 1.8, 1.4]}}}, "notes_on_the_results": {"doubts": ["The whole precursor also has a lower state between the inhibitors. The rates don't wait in it, and so may be too high where it's cool.", "The bound precursor is partly or wholly an ion, with no bond to the face or the layer. Such ions repel, so this binding holds only for about one to a cell, and doesn't show that they would fill the sites. No hybrid checked that transfer of charge, which semilocal functionals tend to overstate.", "The search met a form of the layer that lies 0.21 eV below the one that it was given, and its energies count from that."]}}, "SiO₂": "It wasn't calculated, since this layer isn't shown to stay at any of these temperatures, by any of the methods."}, "comparison": {"about": "These are calculated steps on ideal slabs, and no forecast of whether or where a film grows, even where the methods agree. A rule that we built on such steps called 22 of 50 published cases of selective deposition rightly (44%), where always saying “no selectivity” gets 25. What follows comes from the same states as the rates above. The precursor's uptake is how often an empty site gains it for at least a second. Where the bound molecule stays that long, every collision is assumed to count, less any that a calculated saddle before that state turns back. Otherwise it's the collisions times the chance of its likeliest reaction that leaves its central atom there. It has a range where a product can fall back or carry that atom off, or where the whole molecule, if it ignored its neighbours, would fill most sites but leaves within a second, as the further step that uses that state up takes a second or no time. Where r²SCAN+rVV10 has a by-product leave within that second, its calculated exit is the further step, and gives no range. By our own criterion the inhibitor stays where a lone molecule takes the layer's form within 100 s at 100 Pa, and then can't return to the gas within a second. A form that loses an H to a metal, or an acidic one to a bare metallic nitride's N or a metal's adsorbed O (whose hop to the metal is assumed), stays instead unless it's over 0.2 eV uphill in free energy, with that H adsorbed or gone as H₂ at 0.1 Pa, and always where we lack the H's energy. The layer is then taken to be complete, unless heat removes one of its molecules, or takes one over the top of a scission on a metal (other than a β hydrogen's), within a second, which may only thin it, and the precursor then has no rate. Nor has it where a form that wouldn't last crosses such a top, or loses one of two fragments other than H, sooner than it returns to the gas. Otherwise, where no form stays the surface is taken to be clean, though a few molecules may still break there, and where only another form does, whose layer wasn't calculated, the precursor has no rate. A layer is full by our own cut-off on what a further molecule gains, and a missing molecule's site is as it was before the inhibitor came. Further bonds, cross-links and reactions of a molecule's leftover ligands are left out, and only a few sorts of loss were searched. A form that has given off a by-product is assumed not to return, though on a hydroxylated oxide it might, by taking a neighbouring OH's proton.", "the_inhibitor's_fate": {"oxidised Ru": {"r²SCAN+rVV10": ["stays", "thins or decomposes", "thins or decomposes"], "rev-vdW-DF2": ["may decompose", "thins or decomposes", "thins or decomposes"], "optB88-vdW": ["may decompose", "thins or decomposes", "thins or decomposes"]}, "SiO₂": {"r²SCAN+rVV10": ["reacts too slowly to stay", "reacts too slowly to stay", "reacts too slowly to stay"], "rev-vdW-DF2": ["reacts too slowly to stay", "reacts too slowly to stay", "reacts too slowly to stay"], "optB88-vdW": ["reacts too slowly to stay", "reacts too slowly to stay", "reacts too slowly to stay"], "HSE06-D3(BJ)": ["reacts too slowly to stay", "reacts too slowly to stay", "reacts too slowly to stay"], "ωB97M-V": ["reacts too slowly to stay", "reacts too slowly to stay", "reacts too slowly to stay"]}}, "log10_of_the_precursor's_uptake_on_oxidised Ru_over_that_on_SiO₂": {"without the inhibitor": {"r²SCAN+rVV10": [1.0, 1.8, "0.1 to 2.2"], "rev-vdW-DF2": [2.0, "-0.5 to 2.5", "-3.0 to 2.8"], "optB88-vdW": [0.0, "-0.8 to 0.4", "-3.3 to 1.0"], "spread": [2.0, 2.6, 3.4]}}, "at_400_C": {"the inhibitor": "By r²SCAN+rVV10, on oxidised Ru the inhibitor thins or decomposes, and on SiO₂ it reacts too slowly to stay. On oxidised Ru heat removes a better-held molecule of the layer in about 10^-2 s (C₄H₉S* → C₄H₈ + S* + H*, +1.6 eV), which may only thin it, as it's crowded. What that leaves can differ from the calculated gap.", "without the inhibitor": "By r²SCAN+rVV10, on oxidised Ru the precursor binds by 2.7 eV and stays, and is assumed to be taken up at every collision, which is an upper limit, as any barrier on its way in is left out. On oxidised Ru the face has to rearrange to reach its bound state. On SiO₂ the precursor is taken up by reacting (O–H* + MoCl₅ → O–MoCl₄* + HCl), at about 10^2 s⁻¹. On SiO₂ that reaction may have an easier way than the one that is given, so the rate may be too low. Its calculated uptake is at least tenfold faster on oxidised Ru by r²SCAN+rVV10, but left undecided between the two by rev-vdW-DF2, but within tenfold on the two by optB88-vdW. It's over 1 s⁻¹ on both by all 3 methods."}}, "run_times": {"about": "Measured hours of all the calculations that this pair draws on, most of which other records share. A card is a GPU.", "programs": ["dft", "dft", "PET-MAD-S 1.6.0", "PET-OMat-S 1.0.0", "dft-python", "dft-python", "simple-dftd3 1.7"], "r²SCAN+rVV10": {"core_hours": 5258.68, "card_hours": 3.93}, "rev-vdW-DF2": {"core_hours": 537.51}, "optB88-vdW": {"core_hours": 569.14}, "HSE06-D3(BJ)": {"core_hours": 1.54, "card_hours": 0.15}, "ωB97M-V": {"core_hours": 0.53, "card_hours": 0.15}, "searches, and other runs": {"core_hours": 2369.34, "card_hours": 0.22}}}